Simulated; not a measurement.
{"formula": "Fe7Sn8", "space_group": "P2/m", "property": "surface energy and work function", "of": {"face": "(1 0 -1)", "termination": "half a plane of Fe, with Sn at 0.62 Å beneath it as cut"}, "method": {"name": "r²SCAN on a slab", "program": "dft", "known_error": "In our r²SCAN tests on four faces of Fe and Ni, work functions were 0.25 to 1.0 eV too low, and Fe's mean surface energy matched measurement; other magnets' are untested."}, "notes": ["The slab was started in the crystal's magnetic order, and no other was tried at the face.", "The surface stress is rough: in our test on one face of a metal, it went from 0.8 to 1.9 N/m with the mesh and the thickness.", "The moments are sizes, for each element's outermost atoms, however deep those lie. Each is within a sphere whose radius is about 0.4 of its atom's shortest bond, so a change in that bond at the face changes the value by that alone.", "The cut leaves half of one plane on each side, and a face that ends in a whole plane can have very different values.", "The slab is bare and stoichiometric. A learned potential (PET-OMat) chose its cut and starting positions, from which r²SCAN relaxed it. A reconstruction may have been missed, and no other thickness was tried.", "The values leave out spin–orbit coupling.", "The remaining notes are on the crystal's structure and ground state.", "r²SCAN puts the magnetic metals Cr, Fe and Co too low in energy beside many of their compounds, so one that has been made can seem unstable, most of all where that element is among its competing phases. r²SCAN puts grey tin, the reference for Sn, about 0.1 eV per atom too far below white tin, the metal (against the real difference in Mehl et al., arXiv:2010.07168). So a metal's formation energy can be about 0.1 eV too high for each Sn atom, as our fit to measured intermetallics also finds, with a wide scatter. That changes its energy above the hull only where elemental Sn is a competing phase.", "r²SCAN can give a metal moments that are too large, or that the real one lacks, and can choose the wrong order."], "caution": "Some of these results are doubtful; see the notes after them.", "values": {"surface_energy_J_per_m2": 0.86, "work_function_eV": 4.43, "tensile_surface_stress_averaged_over_directions_N_per_m": 1.1, "outer_atoms_move_out_from_slab_middle_A": {"Fe": {"least": -2.28, "greatest": -0.35}}, "moment_within_spheres_of_topmost_atoms_μB": {"Fe": 2.92}, "their_moment_within_spheres_in_the_crystal_μB": {"Fe": 2.54}}, "structure": {"cell": {"a": 5.315, "b": 4.329, "c": 12.117, "beta": 97.47}, "sites": [["Fe", "1a", 0, 0, 0], ["Fe", "1d", 0.5, 0, 0], ["Fe", "1f", 0, 0.5, 0.5], ["Fe", "2m", 0.3074, 0, 0.2063], ["Fe", "2n", 0.1317, 0.5, 0.2935], ["Sn", "2m", 0.187, 0, 0.8085], ["Sn", "2m", 0.2417, 0, 0.4345], ["Sn", "2n", 0.2699, 0.5, 0.0724], ["Sn", "2n", 0.3722, 0.5, 0.6668]], "relaxed_in": "r²SCAN", "starting_structure": "a guess, made by putting other elements into another crystal's structure, and relaxing or resizing it with learned potentials", "slab": {"atoms": 90, "thickness_A": 15.2, "surface_cell": {"a": 8.66, "b": 12.58, "gamma": 90.0}}}, "ground_state": {"method": "r²SCAN", "program": "dft", "energy_above_hull_meV_per_atom": 129, "magnetic_order": "ferromagnetic"}, "notes_on_the_results": {"notes": ["Relaxing forms new Fe–Fe bonds of 2.57 Å in place of severed ones.", "It moves Fe atoms by up to 2.5 Å, so the values are of a face that has rearranged, and may no longer end as it was cut.", "The cut breaks 18.4 Fe–Sn (2.64 to 2.78 Å), 11.0 Sn–Sn (3.01 to 3.19 Å) and 5.5 Fe–Fe (2.66 to 2.82 Å) bonds per nm², for the two new faces together."]}, "run_times": {"this_property": ["The learned potential PET-OMat, first guess at the structure, which DFT may not use (15 atoms): 8 s on 4 vCPUs (Intel Xeon).", "The learned potential PET-OMat, screening and relaxations of candidate slabs, 3 runs (at most 96 atoms): from 46 s (1 face) to 3.6 min (15 faces) on 16 vCPUs, summing to 6.0 min.", "r²SCAN relaxation in a fixed cell, 5 runs (spin-polarised, cell with vacuum): from 40 s (15 atoms, 63 k-points, 5 steps) to 10 min (90 atoms, 15 k-points, 8 steps) on 16 vCPUs (AMD EPYC), summing to 17 min.", "r²SCAN single point, 10 runs (spin-polarised): from 1.7 min (30 atoms, 77 k-points, cell with vacuum) to 12 min (90 atoms, 35 k-points, cell with vacuum) on 16 vCPUs, summing to 40 min.", "Together these used 17 vCPU-hours.", "These runs were for 5 cuts of its faces together."]}}